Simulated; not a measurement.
{"formula": "CaPbAc2O6", "space_group": "P2_1/c", "property": "electric field gradients and quadrupole couplings", "method": {"name": "r²SCAN", "program": "dft", "known_error": "In our tests on 74 crystals, 83 quadrupole couplings of various elements lay typically 10% from the measured ones, and within 25% four times in five, though small ones can be far off."}, "notes": ["The gradients are for atoms at rest. Vzz is the tensor's principal value of largest size. A coupling is the size of eQVzz/h, for the isotope's tabulated quadrupole moment Q (Stone, IAEA, INDC(NDS)-0833, 2021). A site's number counts its element's sites in the structure's order.", "Spin–orbit coupling is left out, which can move the gradients at and beside Pb. In our tests it moved some heavy elements' by next to nothing, and Bi's in Bi₂Se₃ by over half.", "We haven't compared a gradient at Pb and Ac with measurement, so the known error doesn't cover it.", "The remaining notes are on the crystal's structure and ground state.", "The gap in r²SCAN is typically 20 to 30% too narrow, by our tests."], "caution": "Some of these results are doubtful; see the notes after them.", "structure": {"cell": {"a": 5.96, "b": 6.177, "c": 10.421, "beta": 124.87}, "sites": [["Ca", "2a", 0, 0, 0], ["Pb", "2d", 0.5, 0, 0.5], ["Ac", "4e", 0.264, 0.0529, 0.7494], ["O", "4e", 0.1467, 0.0458, 0.258], ["O", "4e", 0.2623, 0.6926, 0.0564], ["O", "4e", 0.3722, 0.2076, 0.0617]], "relaxed_in": "r²SCAN", "starting_structure": "a calculated one from the Alexandria database"}, "values": {"sites": {"Ca": {"Vzz_1e21_V_per_m2": 0.56, "asymmetry": 0.43, "isotope": "43Ca", "quadrupole_coupling_size_MHz": 0.548, "highest_NQR_line_MHz": 0.115}, "Pb": {"Vzz_1e21_V_per_m2": -5.22, "asymmetry": 0.92}, "Ac": {"Vzz_1e21_V_per_m2": -28.8, "asymmetry": 0.32}, "O1": {"Vzz_1e21_V_per_m2": 6.32, "asymmetry": 0.09, "Vzz_axis": "towards a neighbouring Pb", "isotope": "17O", "quadrupole_coupling_size_MHz": 3.91, "highest_NQR_line_MHz": 1.17}, "O2": {"Vzz_1e21_V_per_m2": 6.29, "asymmetry": 0.48, "Vzz_axis": "towards a neighbouring Pb", "isotope": "17O", "quadrupole_coupling_size_MHz": 3.89, "highest_NQR_line_MHz": 1.12}, "O3": {"Vzz_1e21_V_per_m2": 5.98, "asymmetry": 0.55, "Vzz_axis": "towards a neighbouring Pb", "isotope": "17O", "quadrupole_coupling_size_MHz": 3.7, "highest_NQR_line_MHz": 1.06}}}, "ground_state": {"method": "r²SCAN", "program": "dft", "energy_above_hull_meV_per_atom": 0, "magnetic_order": "none"}, "notes_on_the_results": {"notes": ["By Löwdin's projections, O1's p orbital along the axis of Vzz holds 1.54 electrons, and the two across it 1.70 each on average; O2's p orbital along the axis of Vzz holds 1.54 electrons, and the two across it 1.70 each on average; O3's p orbital along the axis of Vzz holds 1.55 electrons, and the two across it 1.70 each on average. These counts move charge from anions to cations, so they compare only between sites with like neighbours, and to about 0.03 electron. In our tests an imbalance of under 0.2 electron followed the gradient poorly.", "Where the asymmetry is near 1, Vzz's sign and axis say little."]}, "run_times": {"this_property": ["r²SCAN single point with electric field gradients (20 atoms, 120 k-points): 29 s on 16 vCPUs (Intel Xeon).", "r²SCAN single point (20 atoms, 120 k-points): 30 s on 16 vCPUs (Intel Xeon).", "Together these used 16 vCPU-minutes."]}}